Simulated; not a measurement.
{"formula": "Y6Cu2Al", "space_group": "Immm", "property": "electric field gradients and quadrupole couplings", "method": {"name": "r²SCAN", "program": "dft", "known_error": "In our tests on 74 crystals, 83 quadrupole couplings of various elements lay typically 10% from the measured ones, and within 25% four times in five, though small ones can be far off."}, "notes": ["The gradients are for atoms at rest. Vzz is the tensor's principal value of largest size. A coupling is the size of eQVzz/h, for the isotope's tabulated quadrupole moment Q (Stone, IAEA, INDC(NDS)-0833, 2021). A site's number counts its element's sites in the structure's order."], "caution": "Some of these results are doubtful; see the notes after them.", "values": {"sites": {"Y1": {"Vzz_1e21_V_per_m2": -5.31, "asymmetry": 0.75}, "Y2": {"Vzz_1e21_V_per_m2": -2.21, "asymmetry": 0.83}, "Y3": {"Vzz_1e21_V_per_m2": -7.18, "asymmetry": 0.09}, "Cu1": {"Vzz_1e21_V_per_m2": 3.97, "asymmetry": 0.31, "Vzz_axis": "along c", "isotope": "63Cu", "quadrupole_coupling_size_MHz": 21.1, "highest_NQR_line_MHz": 10.7}, "Cu2": {"Vzz_1e21_V_per_m2": -6.36, "asymmetry": 0.38, "Vzz_axis": "along b", "isotope": "63Cu", "quadrupole_coupling_size_MHz": 33.8, "highest_NQR_line_MHz": 17.3}, "Al1": {"Vzz_1e21_V_per_m2": -0.96, "asymmetry": 0.57, "isotope": "27Al", "quadrupole_coupling_size_MHz": 3.41, "highest_NQR_line_MHz": 0.968}, "Al2": {"Vzz_1e21_V_per_m2": -0.81, "asymmetry": 0.08, "isotope": "27Al", "quadrupole_coupling_size_MHz": 2.87, "highest_NQR_line_MHz": 0.861}}}, "structure": {"cell": {"a": 9.371, "b": 9.863, "c": 10.159}, "sites": [["Y", "8l", 0, 0.3095, 0.2395], ["Y", "8m", 0.1923, 0, 0.1736], ["Y", "8n", 0.281, 0.3191, 0], ["Cu", "4g", 0, 0.1685, 0], ["Cu", "4i", 0, 0, 0.3812], ["Al", "2b", 0, 0.5, 0.5], ["Al", "2d", 0.5, 0, 0.5]], "relaxed_in": "r²SCAN", "starting_structure": "a calculated one from the Alexandria database"}, "ground_state": {"method": "r²SCAN", "program": "dft", "energy_above_hull_meV_per_atom": 4, "magnetic_order": "none"}, "notes_on_the_results": {"notes": ["By Löwdin's projections, Cu1's d orbitals hold 9.67 electrons, and dxy + dx²−y² − (dxz + dyz)/2 − dz² is +0.02, with z along the axis of Vzz; Cu2's d orbitals hold 9.68 electrons, and dxy + dx²−y² − (dxz + dyz)/2 − dz² is −0.02, with z along the axis of Vzz. These counts move charge from anions to cations, so they compare only between sites with like neighbours, and to about 0.03 electron. A positive imbalance makes Vzz more positive, but uneven p orbitals, which aren't counted, often outweigh it.", "At Y1, Y2, Y3, Al1 and Al2, a coarser mesh of k-points may change the gradient by up to a quarter, or by 0.04 × 10²¹ V/m² where it is small.", "Where the asymmetry is near 1, Vzz's sign and axis say little."]}, "run_times": {"this_property": ["r²SCAN single point with electric field gradients, 2 runs (18 atoms): 16 s (192 k-points) and 37 s (500 k-points) on 16 vCPUs (AMD EPYC).", "r²SCAN single point (18 atoms, 192 k-points): 20 s on 16 vCPUs (AMD EPYC).", "Together these used 19 vCPU-minutes."]}}